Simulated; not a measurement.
{"formula": "SiC", "crystal": "3C-SiC", "space_group": "F-43m", "property": "how much a point defect lowers the lattice thermal conductivity", "of": {"defect": "Sr on Si's site", "site": "4a (0, 0, 0)", "charge": 2, "unpaired_electrons": 2, "guest's_distance_from_that_site_in_r²SCAN_Å": 0.03, "masses_amu": {"Sr": 87.6, "Si": 28.1}, "1e20_per_cm3_as_percent_of_the_atoms": 0.1}, "series": ["Defects on Si's site in 3C-SiC, at a charge of +2, as scatterers of heat", "Sr on Si's site in 3C-SiC, at each charge, as a scatterer of heat", "Sr on Si's site in different crystals, at a charge of +2, as a scatterer of heat"], "method": {"programs": "VASP 6.6.1 for the forces, phono3py 4.13 for three-phonon scattering and the Boltzmann equation, FourPhonon 1.3 for four-phonon scattering, and our own scripts for the sum over the three lowest branches, isotope scattering (by Tamura's formula), relaxations, force constants and T-matrix", "steps": ["The defect's spin and starting structure were taken from a separate search of ours in VASP, among several structures. By that search's energies in r²SCAN, set against HSE06's band edges, this is its stable charge for Fermi levels from 0 to 0.65 eV above the valence-band top, in a gap of 2.23 eV.", "It was relaxed in r²SCAN in supercells of 64 and 216 sites, and from r²SCAN's structure in HSE06 and in PBEsol in 64, each at that method's own lattice constants, in a uniform background charge, with its spin held. Since one k-point can distort a defect in the small supercell, r²SCAN relaxed it there with 4 symmetric ones, and the force that one alone then leaves was taken out of the other two methods' relaxations. Its distances and stretching constants are given for the large supercell in r²SCAN, and for the small one in the other two. ", "In each of those, force constants were calculated for the guest and its first neighbours, and for any far-moved or spin-bearing atoms and their neighbours, by moves of ±0.02 Å, with symmetry used for equivalent atoms. HSE06 and PBEsol take the change from the small supercell to the large one from r²SCAN. Further out, to about 8 Å, the change in the force constants comes from the defect's strain and the pure crystal's third-order constants.", "Each phonon's rate of scattering is the T-matrix's, which holds to all orders for one defect in an endless crystal (after Mingo and others, 2010). It's averaged over the defect's orientations, multiplied by the concentration, and added to the phonon's other rates. A rate that is given for a frequency is a weighted mean over the phonons within about 12% of it, each scaled to it as the fourth power (or within about 20% and as the square, for the pure crystal's). So near a sharp resonance it can be far from the rate at that very frequency. Mass and bonds interfere, so their separate parts don't add up to the whole. A resonance here is a frequency at which one scattering channel's phase shift rises through an odd multiple of π/2, where that channel scatters as strongly as it can. It may be sharp or very broad, and is counted only if the shift goes on by at least 0.1π before it falls back. The shifts are found with the crystal's spectrum smoothed over about 0.2% of its highest frequency, so a resonance that needs a sharper feature of that spectrum, such as a flat band's edge, isn't counted. In 200 tests on coarser grids of frequencies and wavevectors, 96% gave the same result within 3%. In the others the lowest resonance moved by up to 60%, or was found on only one grid.", "The pure crystal was relaxed in each method, at 0 K and with no thermal expansion. HSE06's was relaxed in r²SCAN with the hybrid's change in the forces and stress added, as found in a supercell of 64 atoms.", "Its harmonic force constants come from moving each atom by ±0.02 Å, in r²SCAN in a supercell of 216 atoms. HSE06's and PBEsol's are those, plus the method's own difference from r²SCAN in 64 atoms. Each supercell has one k-point, away from Γ, and a cutoff of 420 eV. The dipoles' long-range part has VASP's Born charges in PBEsol, and the electronic permittivity in r²SCAN from our DFT code. It's multiplied by 1.02 in HSE06 and 0.92 in PBEsol, as fitted to their distant force constants.", "Its third- and fourth-order constants were fitted to the forces in small, randomly shaken supercells, in r²SCAN and in PBEsol. HSE06 has no fit of its own. It takes r²SCAN's, with the third order multiplied by 1.02, the ratio of the two methods' cubic forces in one shaken supercell.", "The conductivity is the lattice's alone, with three-phonon, four-phonon and natural isotope scattering, and is a mean over directions unless one is named. Relaxation times were summed over a mesh of 29,791 wavevectors, except in the three lowest branches, which our own script summed over 6,000 distinct ones that crowd towards Γ. There the three- and four-phonon rates are interpolated, with the three-phonon ones near Γ calculated on meshes two and four times as fine. For longer waves than were calculated, both are taken to fall as the square of the frequency. What the full solution of the Boltzmann equation adds to the relaxation times' result was taken from a mesh of 9,261 wavevectors, and the tunnelling between branches was added."], "known_error": "This method missed our pass mark against measurements at 300 K. For 11 impurities that give few free carriers, r²SCAN's added thermal resistivity is typically off by a factor of 1.6, either way, where the mark was 1.5. The worst three are off by 2.5 to 3, and the conductivity itself typically by 22%. Of 21 pairs of their samples that differ clearly, 15 are in the right order. A twelfth impurity gave no result. It's much worse for dopants that give free carriers. For five in Si, 3C-SiC and GaN, the measured added resistivity is typically four times r²SCAN's, and can be far more, probably because the carriers' own scattering is left out. So these values aren't those of a crystal with that many free carriers. The change in the force constants is cut off beyond the nearest atoms, in every method alike. Against r²SCAN's own forces for a frozen sound wave, on ten dopants, that put the bonds' part of the scattering off by about 10% in the middle of the acoustic band, and by a typical factor of 1.5 (2.7 at worst) at the lowest frequencies tested, either way. Against published calculations of 12 defects, r²SCAN's added resistivity is within 40% for nine. For three shallow dopants it's about two to four times smaller than theirs, which we haven't explained."}, "results": {"r²SCAN": {"mean_conductivity_at_300_K_without_free_carriers_W_per_m_K": {"pure": 477, "1e17 per cm³": 473, "1e18 per cm³": 451, "1e19 per cm³": 353, "1e20 per cm³": 157, "1e21 per cm³": 38.3}, "defects_per_cm3_that_lower_it_by": {"a tenth": 2.3e+18, "half": 3.9e+19}, "with_1e20_defects_per_cm3": {"fall_at_300_K_percent": 67, "added_thermal_resistivity_at_300_K_m_K_per_kW": 4.3, "conductivity_at_300_K_with_part_of_the_scattering_W_per_m_K": {"the change of mass alone": 218, "the change of the bonds alone": 174}, "other_conductivities_W_per_m_K": {"at 200 K": {"pure": 921, "with_defects": 195}, "at 400 K": {"pure": 317, "with_defects": 132}, "at 600 K": {"pure": 190, "with_defects": 101}, "with boundaries that limit free paths to 20 nm, at 300 K": {"pure": 37.9, "with_defects": 28.8}, "with boundaries that limit free paths to 100 nm, at 300 K": {"pure": 115, "with_defects": 61.3}, "with boundaries that limit free paths to 1000 nm, at 300 K": {"pure": 282, "with_defects": 95.7}}, "below_which_half_of_the_heat_is_carried_by_relaxation_times_at_300_K": {"frequency_THz": {"pure": 5.7}, "free_path_nm": {"pure": 470}}, "mean_scattering_rates_of_phonons_at_300_K_per_ns": {"2 THz": {"by_the_defects": 3.2, "by_their_mass_alone": 0.35, "by_their_bonds_alone": 1.3, "in_the_pure_crystal": 1.9}, "3 THz": {"by_the_defects": 330, "by_their_mass_alone": 2.4, "by_their_bonds_alone": 9.3, "in_the_pure_crystal": 9.2}, "4 THz": {"by_their_mass_alone": 13, "by_their_bonds_alone": 70, "in_the_pure_crystal": 8.1}, "6 THz": {"by_the_defects": 56, "by_their_mass_alone": 250, "by_their_bonds_alone": 230, "in_the_pure_crystal": 25}, "8 THz": {"by_their_mass_alone": 110, "in_the_pure_crystal": 28}, "12 THz": {"by_the_defects": 110, "by_their_mass_alone": 54, "by_their_bonds_alone": 93, "in_the_pure_crystal": 100}}}, "lowest_resonance": {"frequency_THz": 3.3}, "the_guest's_neighbours": [{"to": "4 C", "distance_Å": 2.34, "stretching_constant_eV_per_Å2": 7.4}], "Si's_neighbours_in_the_pure_crystal": [{"to": "4 C", "distance_Å": 1.89, "stretching_constant_eV_per_Å2": 10.0}], "principal_stiffnesses_against_moving_that_atom_alone_eV_per_Å2": {"Sr": [11.7, 11.7, 12.5], "Si in the pure crystal": [26.3, 26.3, 26.3]}}, "HSE06": {"mean_conductivity_at_300_K_without_free_carriers_W_per_m_K": {"pure": 517, "1e17 per cm³": 513, "1e18 per cm³": 487, "1e19 per cm³": 373, "1e20 per cm³": 158, "1e21 per cm³": 38.0}, "defects_per_cm3_that_lower_it_by": {"a tenth": 2e+18, "half": 3.4e+19}, "with_1e20_defects_per_cm3": {"fall_at_300_K_percent": 69, "added_thermal_resistivity_at_300_K_m_K_per_kW": 4.4, "conductivity_at_300_K_with_part_of_the_scattering_W_per_m_K": {"the change of mass alone": 227, "the change of the bonds alone": 175}, "other_conductivities_W_per_m_K": {"at 200 K": {"pure": 986, "with_defects": 193}, "at 400 K": {"pure": 344, "with_defects": 135}, "at 600 K": {"pure": 207, "with_defects": 104}, "with boundaries that limit free paths to 20 nm, at 300 K": {"pure": 39.1, "with_defects": 29.5}, "with boundaries that limit free paths to 100 nm, at 300 K": {"pure": 121, "with_defects": 63.2}, "with boundaries that limit free paths to 1000 nm, at 300 K": {"pure": 305, "with_defects": 98.6}}, "below_which_half_of_the_heat_is_carried_by_relaxation_times_at_300_K": {"frequency_THz": {"pure": 5.8}, "free_path_nm": {"pure": 510}}, "mean_scattering_rates_of_phonons_at_300_K_per_ns": {"2 THz": {"by_their_mass_alone": 0.35, "by_their_bonds_alone": 1.4, "in_the_pure_crystal": 1.9}, "3 THz": {"by_their_mass_alone": 2.4, "in_the_pure_crystal": 8.5}, "4 THz": {"by_their_mass_alone": 13, "in_the_pure_crystal": 7.4}, "6 THz": {"by_the_defects": 55, "by_their_mass_alone": 250, "by_their_bonds_alone": 210, "in_the_pure_crystal": 22}, "8 THz": {"by_their_mass_alone": 100, "by_their_bonds_alone": 150, "in_the_pure_crystal": 28}, "12 THz": {"by_the_defects": 110, "by_their_mass_alone": 55, "by_their_bonds_alone": 96, "in_the_pure_crystal": 91}}}, "the_guest's_neighbours": [{"to": "4 C", "distance_Å": 2.32, "stretching_constant_eV_per_Å2": 7.6}], "Si's_neighbours_in_the_pure_crystal": [{"to": "4 C", "distance_Å": 1.88, "stretching_constant_eV_per_Å2": 10.5}], "principal_stiffnesses_against_moving_that_atom_alone_eV_per_Å2": {"Sr": [10.7, 12.2, 12.4], "Si in the pure crystal": [27.0, 27.0, 27.0]}}, "PBEsol": {"mean_conductivity_at_300_K_without_free_carriers_W_per_m_K": {"pure": 463, "1e17 per cm³": 456, "1e18 per cm³": 427, "1e19 per cm³": 314, "1e20 per cm³": 120, "1e21 per cm³": 25.5}, "defects_per_cm3_that_lower_it_by": {"a tenth": 1.5e+18, "half": 2.6e+19}, "with_1e20_defects_per_cm3": {"fall_at_300_K_percent": 74, "added_thermal_resistivity_at_300_K_m_K_per_kW": 6.2, "conductivity_at_300_K_with_part_of_the_scattering_W_per_m_K": {"the change of mass alone": 206, "the change of the bonds alone": 125}, "other_conductivities_W_per_m_K": {"at 200 K": {"pure": 892, "with_defects": 140}, "at 400 K": {"pure": 306, "with_defects": 104}, "at 600 K": {"pure": 182, "with_defects": 82.1}, "with boundaries that limit free paths to 20 nm, at 300 K": {"pure": 37.5, "with_defects": 27.5}, "with boundaries that limit free paths to 100 nm, at 300 K": {"pure": 113, "with_defects": 57.0}, "with boundaries that limit free paths to 1000 nm, at 300 K": {"pure": 279, "with_defects": 86.6}}, "below_which_half_of_the_heat_is_carried_by_relaxation_times_at_300_K": {"frequency_THz": {"pure": 5.5}, "free_path_nm": {"pure": 510}}, "mean_scattering_rates_of_phonons_at_300_K_per_ns": {"2 THz": {"by_the_defects": 120, "by_their_mass_alone": 0.41, "by_their_bonds_alone": 11, "in_the_pure_crystal": 2.6}, "3 THz": {"by_the_defects": 490, "by_their_bonds_alone": 170, "in_the_pure_crystal": 8.7}, "4 THz": {"by_the_defects": 64, "by_their_mass_alone": 17, "by_their_bonds_alone": 110, "in_the_pure_crystal": 7.2}, "6 THz": {"by_the_defects": 64, "by_their_mass_alone": 260, "by_their_bonds_alone": 120, "in_the_pure_crystal": 25}, "8 THz": {"by_the_defects": 150, "by_their_mass_alone": 86, "by_their_bonds_alone": 160, "in_the_pure_crystal": 32}, "12 THz": {"by_the_defects": 120, "by_their_mass_alone": 55, "by_their_bonds_alone": 96, "in_the_pure_crystal": 100}}}, "lowest_resonance": {"frequency_THz": 1.8}, "the_guest's_neighbours": [{"to": "1 C", "distance_Å": 2.31, "stretching_constant_eV_per_Å2": 7.3}, {"to": "2 C", "distance_Å": 2.33, "stretching_constant_eV_per_Å2": 7.2}, {"to": "1 C", "distance_Å": 2.36, "stretching_constant_eV_per_Å2": 6.7}], "Si's_neighbours_in_the_pure_crystal": [{"to": "4 C", "distance_Å": 1.89, "stretching_constant_eV_per_Å2": 10.1}], "principal_stiffnesses_against_moving_that_atom_alone_eV_per_Å2": {"Sr": [9.6, 10.1, 13.3], "Si in the pure crystal": [25.2, 25.2, 25.2]}}}, "structure": {"host": {"cell_in_Å": {"r²SCAN": {"a": 4.354}, "HSE06": {"a": 4.344}, "PBEsol": {"a": 4.358}}, "sites_in_r²SCAN": [["Si", "4a", 0.0, 0.0, 0.0], ["C", "4c", 0.25, 0.25, 0.25]], "starting_structure": "a measured one from the Crystallography Open Database"}, "the_guest's_place_in_r²SCAN_as_fractions_of_the_cell": [0.997, 0.003, 0.996], "nearby_atoms_in_r²SCAN_in_Å_from_the_guest_with_x_along_a_and_y_in_the_plane_of_a_and_b": [["Sr", 0.0, 0.0, 0.0], ["C", -1.35, 1.34, -1.34], ["C", 1.36, 1.33, 1.37], ["C", -1.33, -1.36, 1.36], ["C", 1.36, -1.37, -1.33], ["Si", 0.02, 2.24, -2.24], ["Si", -2.24, -0.02, -2.24], ["Si", -2.24, 2.24, 0.02], ["Si", 2.26, 2.23, 0.01], ["Si", -2.24, -2.26, 0.01], ["Si", 0.01, -2.27, -2.23], ["Si", 2.26, -0.01, -2.23], ["Si", -2.24, -0.01, 2.26], ["Si", 0.01, 2.23, 2.27], ["Si", 2.26, -0.03, 2.27], ["Si", 0.02, -2.27, 2.27], ["Si", 2.26, -2.27, 0.03]]}, "notes": {"on all the methods": ["These values are for this defect alone, spread at random, with no clusters or precipitates. The higher concentrations may be far more than the crystal can dissolve.", "A charged defect comes with free carriers or with other defects that balance its charge, and their own scattering is left out, as is any heat that carriers conduct. For a shallow dopant, the free carriers can scatter more than the dopant does.", "The charge's pull on the ions is included only within the supercell. In 16 tests in r²SCAN, carrying it on to 11 Å by Coulomb's law typically raised the added resistivity by about 10% (from −4 to +21%), so it's probably a little low here, unless other charges screen that pull. The rates at the lowest frequencies typically rose by half, and at most nearly threefold, while some others fell. In 56 more tests it moved the lowest resonance by over 10% in about a tenth, and at most by a factor of two.", "Scattering by the defect's spin, or by its hopping between equivalent distortions, is left out.", "In r²SCAN the defect has less symmetry in the small supercell than in the large one. So where HSE06 and PBEsol split neighbours or stiffnesses that are alike in r²SCAN, that's probably their small supercell's doing.", "Spin–orbit coupling is left out.", "In r²SCAN, the added resistivity at 1e20 per cm³ changes by 7.4% without the finest mesh of wavevectors, by relaxation times.", "In the small supercell, one k-point leaves a force of up to 0.15 eV/Å in r²SCAN on the structure that was relaxed with several. So the defect feels its periodic images strongly there, and the other methods' differences from r²SCAN are less sure.", "The pure crystal's own force constants and scattering rates were calculated once beforehand, in 93 core-hours, which the runs below leave out.", "VASP prints its BRMIX warning once in a charged cell's first, rough run, since that starts from neutral atoms' density. That one is harmless."]}, "run_times": ["r²SCAN relaxation in VASP, 2 runs (64 to 216 atoms): 692 to 2,705 s each on 32 vCPUs (AMD EPYC, Intel Xeon).", "r²SCAN relaxation in VASP (64 atoms): 59 s on 16 vCPUs (Intel Xeon).", "r²SCAN force constants in VASP, 2 runs (64 atoms): 1,501 to 2,292 s each on 16 vCPUs (AMD EPYC).", "the change in the force constants, and the supercell's stability, 4 runs: 1 to 3 s each on 4 vCPUs (AMD EPYC).", "r²SCAN force constants in VASP, 6 runs (216 atoms): 1,629 to 2,894 s each on 32 vCPUs (AMD EPYC, Intel Xeon).", "the T-matrix, and the Boltzmann equation in phono3py, 3 runs: 286 to 503 s each on 16 vCPUs (AMD EPYC, Intel Xeon).", "the scattering's phase shifts, for any resonances, 3 runs: 95 to 121 s each on 16 vCPUs (AMD EPYC).", "HSE06 relaxation in VASP (64 atoms): 420 s on 16 vCPUs (AMD EPYC).", "HSE06 single point, with the orbitals' phases, in VASP (64 atoms): 225 s on 16 vCPUs (AMD EPYC).", "HSE06 force constants in VASP, 2 runs (64 atoms): 1,894 to 2,153 s each on 16 vCPUs (AMD EPYC, Intel Xeon).", "PBEsol relaxation in VASP (64 atoms): 163 s on 16 vCPUs (AMD EPYC).", "PBEsol force constants in VASP (64 atoms): 1,385 s on 16 vCPUs (AMD EPYC)."]}